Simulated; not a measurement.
{"formula": "MnPt5Ge", "space_group": "P4/mmm", "property": "optical response and colour of a metal", "method": {"name": "r²SCAN", "program": "dft", "known_error": "In our tests on 21 metals, its reflectance near 633 nm missed the measured one by 4 percentage points in the median, but by 19 to 28 in copper, TiN and AuAl₂, and in an earlier test by 38 in VN."}, "notes": ["The spectrum is that of independent particles, without local fields or spin–orbit coupling. The free electrons' damping isn't calculated, but taken as 0.1 eV. The transitions between bands are smeared by 0.1 eV, and their lifetimes, which would smooth peaks and dips, are left out.", "A reflectance is a flat surface's at normal incidence, and the colour is that of its mirror reflection in daylight. They and ε are means over polarisations. The film is free-standing and has that mean ε, and the sunlight is AM1.5G. The sphere is far smaller than the wavelength, and a value for a range is a mean over photon energy.", "These are the figures of the magnetic order that is given, and can change much with that order. The plasma energy and colour can be far off if the moments are false.", "The lowest plasmon is taken as the first energy at which ε₁ rises through zero with an ε₂ under 2, or under 5 if that zero is sharp. The strongest peak of energy loss can lie far higher. Over 8 eV ε₁ often grazes zero, so the plasmon can be many eV wide, and another zero could have counted. Its energy hasn't been tested against measurement.", "The remaining notes are on the crystal's structure and ground state.", "r²SCAN can give a metal moments that are too large, or that the real one lacks, and can choose the wrong order."], "values": {"unscreened_plasma_energy_of_free_electrons_eV": 5.33, "least_unscreened_plasma_energy_over_polarisations_eV": 4.96, "polarisation_of_plasmon_and_onset": "none, as they are those of the mean ε", "lowest_plasmon_eV": 23.08, "interband_onset_eV": null, "reflectance_percent": {"450 nm": 61, "550 nm": 60, "633 nm": 62, "650 nm": 61}, "permittivity_at_633_nm": {"ε1": -1.3, "ε2": 33}, "interband_ε2": {"0.5 eV": 45, "0.75 eV": 29, "1 eV": 28, "1.25 eV": 25, "1.5 eV": 27, "2 eV": 32, "3 eV": 17, "5 eV": 6.6}, "plasmonic_quality_−ε1/ε2_at_633_nm": 0.04, "colour_CIELAB": {"L*": 82, "a*": 1, "b*": 0, "C*": 1}, "sunlight_absorbed_by_an_opaque_piece_percent": 38, "daylight_through_a_10_nm_film_percent": 16, "width_of_hyperbolic_range_eV": 0.0, "absorption_of_a_small_sphere_in_water_um2_per_um3": {"400 to 700 nm": 12, "700 to 1350 nm": 4.7}, "mean_interband_ε2_from_800_to_2500_nm": 29}, "structure": {"cell": {"a": 3.921, "c": 7.151}, "sites": [["Mn", "1a", 0, 0, 0], ["Pt", "1c", 0.5, 0.5, 0], ["Pt", "4i", 0, 0.5, 0.2776], ["Ge", "1d", 0.5, 0.5, 0.5]], "relaxed_in": "r²SCAN", "starting_structure": "a calculated one, made by putting other elements into a structure from the Materials Project or the Crystallography Open Database and relaxing it with the learned potential PET-OMat"}, "ground_state": {"method": "r²SCAN", "program": "dft", "energy_above_hull_meV_per_atom": 0, "magnetic_order": "ferromagnetic"}, "notes_on_the_results": {"notes": ["The free electrons' plasma energy is 5.33 eV (5.5 across c and 5.0 along c). The mean ε₁ first rises through zero at 1.27 eV, but with an ε₂ of 26 that is too damped to count as a plasmon. The lowest zero that is sharp, or has little loss, is the plasmon at 23.08 eV.", "Up to 8 eV, the mean ε₂ of the transitions between bands has a local peak of 33 at 1.8 eV. It is already over 1 at 0.3 eV, the lowest energy that is looked at, so no onset is given. A clear window, in which it stays under 1 just above the plasmon, is looked for only where the plasmon lies under 5 eV.", "At 633 nm, depending on the polarisation, it reflects 59% across c and 66% along c, a contrast of 6 points by the unrounded values.", "The absorption of a small sphere of it in water has no strong, clear peak between 0.5 and 5 eV, but rises to 80 μm² per μm³ by 5 eV. The sphere's plasmon needs ε₁ near −3.5 and a small ε₂.", "From 5.93 eV to 7.10 eV, ε₁ is negative for one polarisation and positive for another, and that is the widest of several such stretches. But to count as hyperbolic it has to be larger in size than ε₂ in both, and no such range is 0.05 eV wide. Within that stretch it comes nearest at 6.16 eV, where ε is −0.61 + 5.3i across c and 0.51 + 5.4i along c."]}, "run_times": {"this_property": ["r²SCAN single point with independent-particle optics (7 atoms, 810 k-points, 405-point k-mesh for the optics, 127 bands, k·p interpolation between the k-points, spin-polarised): 2.2 min on 4 vCPUs (AMD EPYC)."]}}